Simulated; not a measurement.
{"formula": "Cs3IO5", "space_group": "Cmcm", "property": "relaxed structure and formation energy", "method": {"name": "r²SCAN", "program": "dft", "known_error": "On oxides and halides in our tests, it missed measured formation enthalpies by 0.07 eV per atom and volumes by 1% on average. Its competing phases and elements may have used one too. Put on one zero, their energies agreed within 0.13 meV per atom in nine of ten, but about one magnetic run in fifty ended in another state."}, "notes": ["The values with spin–orbit coupling rest on a further run, with no atom moved. All the others leave it out.", "The hull is built from a list of measured and predicted phases of these elements, in the same method. Most of those were relaxed by a learned potential and then loosely by DFT, which in a few left the potential's cell as it was.", "A label such as Cs1 counts that element's sites, in the structure's order.", "The formation energy is relative to bcc Cs, solid I₂ and O₂ molecules.", "Our list of phases has no other structure of this formula, so none was compared.", "The gap in r²SCAN is typically 20 to 30% too narrow, by our tests."], "values": {"formation_energy_eV_per_atom": -1.245, "energy_above_hull_meV_per_atom": 0, "cohesive_energy_eV_per_atom": 3.19, "band_gap_eV": 2.8, "gap_is_direct": true, "least_direct_gap_eV": 2.8, "density_g_per_cm3": 5.05, "volume_Å3_per_atom": 22.14, "magnetic_order": "none", "formation_energy_with_spin_orbit_eV_per_atom": -1.236, "band_gap_with_spin_orbit_eV": 2.81, "least_direct_gap_with_spin_orbit_eV": 2.81, "dimensions_of_bonding": 3, "is_polar": false, "nearest_neighbours_Å": {"I–O": 1.83, "Cs–O": 2.94}, "neighbours": {"Cs1": "7 O (5 at 2.94 to 3.02 and 2 at 3.65 Å)", "Cs2": "10 O (8 at 3.09 to 3.31 and 2 at 3.73 Å)", "I": "5 O (1 at 1.83, 2 at 1.84 and 2 at 1.86 Å) [IO₅ trigonal bipyramid]", "O1": "1 I at 1.83 Å and 5 Cs (1 at 2.94 and 4 at 3.23 Å)", "O2": "1 I at 1.84 Å and 6 Cs (3 at 3.02 to 3.09 and 3 at 3.65 to 3.73 Å)", "O3": "1 I at 1.86 Å and 5 Cs (1 at 3.01, 2 at 3.22 and 2 at 3.31 Å)"}, "shortest_distances_of_other_pairs_Å": {"Cs–I": 3.86, "Cs–Cs": 3.93}, "lowest_mixture_of_other_formulas": [{"formula": "Cs4I2O9", "space_group": "P6_3/mmc", "share_of_atoms": 0.556, "formation_energy_eV_per_atom": -1.115, "structure_is_by_analogy": true}, {"formula": "Cs5IO6", "space_group": "C2/m", "share_of_atoms": 0.444, "formation_energy_eV_per_atom": -1.275, "structure_is_by_analogy": true}], "energy_above_that_mixture_meV_per_atom": -59}, "structure": {"cell": {"a": 9.696, "b": 8.817, "c": 9.321}, "sites": [["Cs", "4c", 0, 0.2008, 0.25], ["Cs", "8e", 0.2711, 0, 0], ["I", "4c", 0, 0.7415, 0.25], ["O", "4c", 0, 0.5339, 0.25], ["O", "8f", 0, 0.1685, 0.5722], ["O", "8g", 0.1921, 0.7481, 0.25]], "relaxed_in": "r²SCAN", "before_relaxation": {"source": "a calculated one from the Materials Cloud three-dimensional crystals database, as copied in the data set Massive Atomic Diversity", "space_group": "Cmcm", "cell": {"a": 9.636, "b": 8.845, "c": 9.242}, "sites": [["Cs", "4c", 0, 0.2048, 0.25], ["Cs", "8e", 0.2697, 0, 0], ["I", "4c", 0, 0.7406, 0.25], ["O", "4c", 0, 0.5265, 0.25], ["O", "8f", 0, 0.1665, 0.5652], ["O", "8g", 0.1992, 0.7471, 0.25]]}}, "notes_on_the_results": {"notes": ["DFT reaches this structure both by itself and after a learned potential has taken the relaxation's first steps. No distortion of lower symmetry was looked for, except any that an order of spins or orbitals brings, so the crystal may be unstable against one.", "The relaxed crystal is itself among the listed phases, one from Alexandria.", "No moments survive from a start with parallel spins.", "The band gap is direct, at Γ."]}, "run_times": {"relaxation_and_ground_state": ["r²SCAN single point, 4 runs (18 atoms): from 13 s (16 k-points) to 31 s (108 k-points) on 4 vCPUs, summing to 92 s.", "r²SCAN relaxation (18 atoms, 32 k-points, 7 steps): 16 s on 16 vCPUs (Intel Xeon).", "r²SCAN relaxation (18 atoms, 16 k-points, 6 steps): 25 s on 4 vCPUs (Intel Xeon Platinum 8259CL).", "r²SCAN single point with band energies, 2 runs (18 atoms, 32 k-points): 14 s (bands at 4 k-points) and 33 s (bands at 54 k-points) on 4 vCPUs.", "r²SCAN+SOC single point with band energies (18 atoms, 16 k-points, bands at 10 k-points): 16 s on 16 vCPUs (AMD EPYC).", "Together these used 19 vCPU-minutes."]}}